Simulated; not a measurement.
{"title": "Cl₂ breaking the last Si–O back bond of (*O)SiF₃, on bare α-quartz SiO₂(0001), closed by siloxane bridges (after 3 HF)", "sort": "cleavage of the last back bond", "process": "chemical etching, by neutral molecules or atoms in a vacuum, with no ions, light or solvent", "equation": "(*O)SiF₃ + Cl₂(g) → *OCl + SiClF₃(g)", "notation": "A star marks an atom that is bound to the rest of the solid, a dot a dangling bond, and (g) one molecule or atom in the gas.", "surface": "bare α-quartz SiO₂(0001), closed by siloxane bridges. The surface had already been through (*O)₄Si + HF(g) → (*O)₃SiF + *OH. Then came (*O)₃SiF + HF(g) → (*O)₂SiF₂ + *OH. Then came (*O)₂SiF₂ + HF(g) → (*O)SiF₃ + *OH. Each earlier step gave the lowest such product that a search found, whatever its barrier.", "molecules": ["Cl₂, chlorine"], "series": [{"series": "A molecule breaks one of a surface atom's bonds (the proton's relay: none; the surface: bare α-quartz SiO₂(0001), closed by siloxane bridges; the site: 1; the bond: to *O (a back bond); the atom's end groups: F₃; the atom's bonds to the solid: 1; the earlier steps: 3 × HF)", "what_changes": "the etchant", "here": "Cl₂"}, {"series": "A molecule breaks one of a surface atom's bonds (the etchant: Cl₂; the proton's relay: none; the surface: bare α-quartz SiO₂(0001), closed by siloxane bridges; the site: 1; the atom's end groups at first: none; the kind of bond: one to the solid; the earlier steps' gas: HF)", "what_changes": "the number of earlier steps on that atom", "here": "3, (*O)SiF₃, bond to *O (a back bond)"}], "method": {"slab": "The slab was cut from the bulk crystal, with five planes of Si. Its lowest layers are held at the bulk's places, and their cut bonds are capped with OH. Its top was annealed with the learned potential PET-MAD-S 1.6, and r²SCAN+rVV10 then chose among several forms. For this record DFT relaxed all but the 56 held atoms of the slab's 132 (Si₃₅H₁₇O₇₇F₃), in a periodic cell of 12.88 by 12.88 Å at 120° (1.44 nm²) that is 25 Å high. The cell's sides and the held atoms' places were set beforehand, with our DFT code, another plane-wave PAW code.", "dft": "Plane-wave PAW DFT in VASP 6.6.1, with a cutoff of 500 eV, the Γ point alone, Gaussian smearing of 0.01 eV and a dipole correction. Each gas is one molecule in a box, at the same cutoff. The PAW datasets are VASP's Cl_h, F_GW_new, H_GW, O_GW_new and Si, whose projectors are applied in real space on slabs. Structures were converged on r²SCAN+rVV10's own forces, to 0.03 eV/Å unless a doubt says otherwise, by our optimiser, in which a learned potential only chooses the next point. Each energy is then a single point from a fresh start, with its total moment held at a whole number. Where a closed shell on a slab had orbitals that polarise easily, or a narrow gap, a start with opposed moments was tried too, and a triplet if that won, if the gap was narrow or, in r²SCAN+rVV10, if one atom had filled and empty levels close together. A molecule with a small gap was tried at other total moments. Other methods began from r²SCAN+rVV10's moments, and on a slab kept an open shell's total. The lowest state is given, and that search can miss a lower one. The values in HSE06-D3(BJ), rev-vdW-DF2 and RPBE are such single points on r²SCAN+rVV10's structures, and not those methods' own minima or saddles. RPBE has no dispersion term, so can put a state that dispersion binds, as it does a large adsorbed molecule, far too high. The values on a finer k-mesh are single points on the same structures. Short launches in RPBE start each run, seed its spins, and print the charges of r²SCAN+rVV10's orbitals, which they then hold still. Their energies and forces, of which VASP can warn, aren't used. HSE06's exact exchange is on VASP's coarser grid (PRECFOCK = Fast), which by an estimate puts about 1% of such cases off by 0.02 to 0.05 eV, or over 10% of a small value.", "search": "Paths were searched with the potential PET-MAD (PET-MAD-S 1.6, learned from r²SCAN without spin), with D3(BJ) added. From 1 choice of reacting atoms it relaxed 112 poses with the bonds half made, tried to climb from 16 of them to saddles, and drove the bonds from 10 other starts, and found 25 paths, repeats included. 4 of the lowest paths were then tried in DFT. The record gives one that runs downhill from the gas if there is one, and otherwise the lowest, preferring those without side reactions. Each saddle has a negative curvature in DFT, and was followed down on both sides. A lower path, or another reaction altogether, may exist. Any barrier between the gas and the path's start wasn't searched for in DFT. Beside those counts, a second search from 40 new starts, with another learned potential, offered DFT two further paths. The path that is given came from it. Paths that begin after some other reaction were refused. The lowest product was also sought by a second search, from new starts.", "clusters": "A value “on a cluster” is the slab's in HSE06-D3(BJ), plus the named method's less HSE06-D3(BJ)'s on H3Cl2F3OSi2, which is cut from each structure around the reacting atoms, with H on its 3 cut bonds. A gas is its own cluster. Those runs are PySCF's, all-electron and scalar-relativistic (X2C), with density fitting and no counterpoise correction. The functionals are in x2c-TZVPPall with added diffuse functions, and the VV10 and rVV10 terms are evaluated on densities that were converged without them. CCSD(T) is on restricted Hartree–Fock orbitals in x2c-TZVPPall, with a frozen core, and without the empty natural orbitals that MP2 and HSE06 hardly fill. MP2 adds those orbitals and the step to x2c-QZVPPall with diffuse functions, without extrapolating. Whatever the cluster leaves out, such as most of a molecule's binding by dispersion, stays the hybrid's. As a test of the cut, the change from r²SCAN+rVV10 to HSE06-D3(BJ) in the barrier differs by 0.02 eV between cluster and slab, or 1% of that value. In six steps of deposition, ωB97M-V's values on a cluster lay a mean 0.07 eV (6%) from its values on the whole slab in our DFT code, mostly binding more, and 0.19 eV (25%) for one adsorption.", "zero_point_terms": "They are harmonic, from the vibrations of 8 atoms at and around the reacting bonds, with all the others held. DFT's are from central differences of 0.03 Å, which soften the turning of an X–H, so that a free H₂'s or HF's reads up to about 200i cm⁻¹. "}, "known_errors": ["Where 17 saddles from the same search were set against experiments, mostly for small molecules on silicon and metals, r²SCAN+rVV10's energy from the gas was off by 0.38 eV on average (70% of their mean size), and too low in 16. Against seven measured activation energies of eliminations from silanes, halodisilanes and germanes in the gas, r²SCAN+rVV10 with zero-point terms was off by 0.18 eV on average (8%), and missed our mark on the changes between like reactions (0.28 eV off, or about 100% of their mean size). On those molecules ωB97M-V (7%) and CCSD(T) (5%) met our marks. The highest step of one atom's removal didn't predict the measured activation energies of eight whole etches of Si and SiO₂, and missed our mark. Three of those, all by halogens or their atoms, had a stage for which no path to a stable product was found, and the other five were off by 0.8 eV on average (about 80%). These checks, and any counts of repeated searches, are from calculations in our DFT code, another code. The quickest 26 of 28 steps that were searched afresh in both codes had the same sort of outcome, though in one a search found only a part of the path. Their r²SCAN+rVV10 barriers and other energies differed by a mean 0.018 eV (under 2%), and by at most 0.05 eV but for two reaction energies (0.13 and 0.28 eV), whose searches probably found different products. The other 2 weren't compared.", "In a random 44 steps with a whole barrier, a harder search from another seed moved that by a mean 0.04 eV (3%), and lowered no highest saddle by over 0.05 eV, but in two it found only a barrier 0.3 or 0.5 eV (5 or 48%) higher. Of eight with a partial or stray path, it lowered one by 1.05 eV (75% of those barriers' mean). Of 11 with no barrier, it gave a saddle in one. ", "Energies are electronic ones, extrapolated to no smearing, with no zero-point, thermal or entropy terms and no spin–orbit coupling. They hold for this slab and coverage, and the slab's size wasn't varied for this case.", "A surface that earlier steps prepared may not be in its lowest form. "], "doubts": ["In this step both of the molecule's halves form new bonds. A step in which one atom is taken and the rest escapes as a radical wasn't searched, and may be easier."], "reacting_bonds": {"mechanism_searched": "The reacting Si atom gains Cl, and the O atom from which it parts gains Cl.", "site_and_mechanism": "directly", "bonds_to_form": ["Si64–Cl133", "O83–Cl134"], "bonds_to_break": ["Cl133–Cl134", "Si64–O83"]}, "outcome": "One saddle was found on the path.", "values": [{"quantity": "barrier", "definition": "The energy of the saddle less that of the adsorbed complex. The path itself starts 0.09 eV above the latter, and no barrier between those two was calculated.", "eV": {"r²SCAN+rVV10": 2.74, "CCSD(T) on a cluster": 3.36, "HSE06-D3(BJ)": 3.05, "rev-vdW-DF2": 2.49, "RPBE": 2.63, "ωB97M-V on a cluster": 3.41, "r²SCAN+rVV10 on a finer k-mesh": 2.74}, "agreement": "The slab's 3 methods with dispersion span 0.56 eV, or 20% of r²SCAN+rVV10's value.", "zero_point_term_to_add_eV": {"r²SCAN+rVV10": -0.01}}, {"quantity": "saddle's energy from the gas", "definition": "The energy of the saddle less that of the reactants apart. It's negative where the saddle lies below the gas's level.", "eV": {"r²SCAN+rVV10": 2.51, "CCSD(T) on a cluster": 3.14, "HSE06-D3(BJ)": 2.81, "rev-vdW-DF2": 2.27, "RPBE": 2.71, "ωB97M-V on a cluster": 3.17, "r²SCAN+rVV10 on a finer k-mesh": 2.51}, "agreement": "The slab's 3 methods with dispersion agree on the sign, and span 0.54 eV, or 22% of r²SCAN+rVV10's value. RPBE, without dispersion, has the same sign as r²SCAN+rVV10.", "zero_point_term_to_add_eV": {"r²SCAN+rVV10": 0.0}}, {"quantity": "reverse barrier", "definition": "The energy of the saddle less that of the path's end.", "eV": {"r²SCAN+rVV10": 1.41, "CCSD(T) on a cluster": 1.91, "HSE06-D3(BJ)": 1.66, "rev-vdW-DF2": 1.24, "RPBE": 1.54, "ωB97M-V on a cluster": 2.02, "r²SCAN+rVV10 on a finer k-mesh": 1.41}, "agreement": "The slab's 3 methods with dispersion span 0.42 eV, or 30% of r²SCAN+rVV10's value.", "zero_point_term_to_add_eV": {"r²SCAN+rVV10": 0.0}}, {"quantity": "largest rise", "definition": "Each method's own largest rise from one state to a later one, between the reactants and the products, among the states that it calculated. In r²SCAN+rVV10 it's from the adsorbed complex to the saddle.", "eV": {"r²SCAN+rVV10": 2.74, "CCSD(T) on a cluster": 3.36, "HSE06-D3(BJ)": 3.05, "rev-vdW-DF2": 2.49, "RPBE": 2.71, "ωB97M-V on a cluster": 3.41, "r²SCAN+rVV10 on a finer k-mesh": 2.74}, "agreement": "The slab's 3 methods with dispersion span 0.56 eV, or 20% of r²SCAN+rVV10's value.", "zero_point_term_to_add_eV": {"r²SCAN+rVV10": -0.01}}, {"quantity": "adsorption energy", "definition": "The energy of the adsorbed complex less that of the reactants apart. It's negative where the gas binds, before it reacts. Only places near the reacting sites were searched.", "eV": {"r²SCAN+rVV10": -0.23, "CCSD(T) on a cluster": -0.23, "HSE06-D3(BJ)": -0.25, "rev-vdW-DF2": -0.21, "RPBE": 0.08, "ωB97M-V on a cluster": -0.24, "r²SCAN+rVV10 on a finer k-mesh": -0.23}, "agreement": "The slab's 3 methods with dispersion agree on the sign, and span 0.04 eV, or 17% of r²SCAN+rVV10's value. RPBE, without dispersion, has the opposite sign to r²SCAN+rVV10.", "zero_point_term_to_add_eV": {"r²SCAN+rVV10": 0.01}}, {"quantity": "reaction energy", "definition": "The energy of the products apart less that of the reactants apart. It's negative where the step releases energy. The surface after was relaxed from this path's end, and may not be in its lowest form.", "eV": {"r²SCAN+rVV10": 1.34, "CCSD(T) on a cluster": 1.46, "HSE06-D3(BJ)": 1.39, "rev-vdW-DF2": 1.24, "RPBE": 1.08, "ωB97M-V on a cluster": 1.4, "r²SCAN+rVV10 on a finer k-mesh": 1.34}, "agreement": "The slab's 3 methods with dispersion agree on the sign, and span 0.15 eV, or 11% of r²SCAN+rVV10's value. RPBE, without dispersion, has the same sign as r²SCAN+rVV10.", "zero_point_term_to_add_eV": {"r²SCAN+rVV10": -0.02}}, {"quantity": "reaction energy before anything leaves", "definition": "The energy of the path's end less that of the reactants apart.", "eV": {"r²SCAN+rVV10": 1.09, "CCSD(T) on a cluster": 1.23, "HSE06-D3(BJ)": 1.14, "rev-vdW-DF2": 1.03, "RPBE": 1.17, "ωB97M-V on a cluster": 1.16, "r²SCAN+rVV10 on a finer k-mesh": 1.09}, "agreement": "The slab's 3 methods with dispersion agree on the sign, and span 0.11 eV, or 10% of r²SCAN+rVV10's value. RPBE, without dispersion, has the same sign as r²SCAN+rVV10.", "zero_point_term_to_add_eV": {"r²SCAN+rVV10": 0.0}}, {"quantity": "desorption energy of what leaves", "definition": "The energy of the products apart less that of the path's end. It includes the surface's relaxation afterwards, and no barrier to it was searched for.", "eV": {"r²SCAN+rVV10": 0.25, "CCSD(T) on a cluster": 0.23, "HSE06-D3(BJ)": 0.25, "rev-vdW-DF2": 0.21, "RPBE": -0.09, "ωB97M-V on a cluster": 0.25, "r²SCAN+rVV10 on a finer k-mesh": 0.25}, "agreement": "The slab's 3 methods with dispersion agree on the sign, and span 0.04 eV, or 16% of r²SCAN+rVV10's value. RPBE, without dispersion, has the opposite sign to r²SCAN+rVV10.", "zero_point_term_to_add_eV": {"r²SCAN+rVV10": -0.01}}], "rate_constants": {"about": "log₁₀ of rates in s⁻¹ over one saddle at one site, by harmonic transition-state theory. Each takes its method's energies, and r²SCAN+rVV10's quantum vibrations of the atoms that the zero-point terms cover, with those under 50 cm⁻¹ raised to that. The spread is that of the methods with dispersion. It isn't the whole error, since tunnelling, other paths, anharmonic motion and the other atoms' entropy are left out. None is given where a barrier is too low for the theory, or from a molecule that the method binds by under 3kT. They haven't been checked against measurements, and aren't rates of growth or etching.", "tables": [{"of": "From the gas over the saddle. It's for a free site and an ideal gas at 1 Torr, and holds while adsorbed molecules mostly desorb again. None is given where they would mostly fill the site.", "rates": [{"celsius": 25, "log10_per_second": {"r²SCAN+rVV10": -41.1, "CCSD(T) on a cluster": -51.7, "HSE06-D3(BJ)": -46.2, "rev-vdW-DF2": -37.2, "RPBE": -44.6, "ωB97M-V on a cluster": -52.3}, "spread_in_decades": 15.1}, {"celsius": 250, "log10_per_second": {"r²SCAN+rVV10": -22.6, "CCSD(T) on a cluster": -28.7, "HSE06-D3(BJ)": -25.5, "rev-vdW-DF2": -20.4, "RPBE": -24.6, "ωB97M-V on a cluster": -29.0}, "spread_in_decades": 8.6}, {"celsius": 600, "log10_per_second": {"r²SCAN+rVV10": -12.7, "CCSD(T) on a cluster": -16.3, "HSE06-D3(BJ)": -14.4, "rev-vdW-DF2": -11.3, "RPBE": -13.9, "ωB97M-V on a cluster": -16.5}, "spread_in_decades": 5.2}]}, {"of": "From the adsorbed complex over the saddle. The molecule can desorb instead, so this doesn't rank gases by how readily they react.", "rates": [{"celsius": 25, "log10_per_second": {"r²SCAN+rVV10": -34.9, "CCSD(T) on a cluster": -45.5, "HSE06-D3(BJ)": -40.3, "rev-vdW-DF2": -30.7, "RPBE": null, "ωB97M-V on a cluster": -46.3}, "spread_in_decades": 15.6}, {"celsius": 250, "log10_per_second": {"r²SCAN+rVV10": -15.2, "CCSD(T) on a cluster": -21.2, "HSE06-D3(BJ)": -18.3, "rev-vdW-DF2": -12.8, "RPBE": null, "ωB97M-V on a cluster": -21.6}, "spread_in_decades": 8.8}, {"celsius": 600, "log10_per_second": {"r²SCAN+rVV10": null, "CCSD(T) on a cluster": null, "HSE06-D3(BJ)": -6.5, "rev-vdW-DF2": null, "RPBE": null, "ωB97M-V on a cluster": null}}]}, {"of": "Backwards from the path's end over the saddle. The molecule can desorb instead, so this doesn't rank gases by how readily they react.", "rates": [{"celsius": 25, "log10_per_second": {"r²SCAN+rVV10": -12.5, "CCSD(T) on a cluster": -20.8, "HSE06-D3(BJ)": -16.7, "rev-vdW-DF2": -9.6, "RPBE": null, "ωB97M-V on a cluster": -22.7}, "spread_in_decades": 13.1}, {"celsius": 250, "log10_per_second": {"r²SCAN+rVV10": -2.3, "CCSD(T) on a cluster": -7.0, "HSE06-D3(BJ)": -4.7, "rev-vdW-DF2": -0.6, "RPBE": null, "ωB97M-V on a cluster": -8.1}, "spread_in_decades": 7.5}, {"celsius": 600, "log10_per_second": {"r²SCAN+rVV10": 3.2, "CCSD(T) on a cluster": null, "HSE06-D3(BJ)": 1.7, "rev-vdW-DF2": null, "RPBE": null, "ωB97M-V on a cluster": -0.3}}]}]}, "notes": ["A separate search over sites and conformers found no product of this equation alone that lies more than 0.05 eV below this path's."], "states": {"about": "All of these are r²SCAN+rVV10's, unless a key names another method. An atom's number is its place in the cell, and a bonded neighbour is any atom within about 1.3 times the sum of the covalent radii, which at a saddle can be a mere contact. Energies count from the surface before the step, with any arriving gas far away. An imaginary wavenumber is from DFT's curvature along a direction that the optimiser's model gave, so its size is roughly a lower limit. A slab's gap and edges are those of the whole thin slab at its k-points, surface states and underside included, so they aren't the material's own. Where a molecule has no bound empty level, its LUMO is a state of its box. The dipole is the whole cell's, and is positive where its positive end is on top. Bader's charges are from VASP's smooth valence density, in basins that critic2 found, and in tests lay up to 0.23 e from those of our DFT code (about 6% of Si's, and 10% of H's). ", "in_order": [{"state": "the surface before the step", "is": "a minimum", "lengths_Å": {"Si64–O83": 1.6}, "bonded_neighbours_Å": {"Si64": "F129 1.56, F127 1.57, F131 1.58, O83 1.60", "O83": "Si64 1.60, Si90 1.61"}, "bader_charges_e": {"Si64": 3.29, "O83": -1.62}, "gap_eV": {"r²SCAN+rVV10": 6.24, "HSE06-D3(BJ)": 7.43}, "band_edges_from_the_vacuum_eV": {"r²SCAN+rVV10": {"highest_filled": -8.59, "lowest_empty": -2.35}, "HSE06-D3(BJ)": {"highest_filled": -9.52, "lowest_empty": -2.09}}, "dipole_e_Å": -0.44, "angles_deg": {"Si64–O83–Si90": 143}}, {"state": "the arriving gas", "is": "a molecule of Cl₂", "lengths_Å": {"Cl133–Cl134": 1.99}, "bonded_neighbours_Å": {"Cl133": "Cl134 1.99", "Cl134": "Cl133 1.99"}, "bader_charges_e": {"Cl133": 0.0, "Cl134": 0.0}, "homo_lumo_gap_eV": {"r²SCAN+rVV10": 3.5, "HSE06-D3(BJ)": 4.8}}, {"state": "the adsorbed complex", "is": "a minimum off the path, the lowest that was found with the gas whole, which may lie at another site", "energy_eV": -0.23, "lengths_Å": {"Cl133–Cl134": 1.99, "Cl134–O80": 2.82, "Cl134–Si68": 3.82}, "bonded_neighbours_Å": {"Si68": "O75 1.61, O124 1.61, O80 1.62, O59 1.63", "O80": "Si68 1.62, Si87 1.62", "Cl133": "Cl134 1.99", "Cl134": "Cl133 1.99"}, "bader_charges_e": {"Si68": 3.24, "O80": -1.61, "Cl133": -0.01, "Cl134": 0.01, "sum over the atoms from the gas": -0.01}, "gap_eV": {"r²SCAN+rVV10": 3.57, "HSE06-D3(BJ)": 4.89}, "dipole_e_Å": -0.47}, {"state": "the path's start", "is": "a minimum", "energy_eV": -0.14, "lengths_Å": {"Si64–Cl133": 4.36, "O83–Cl134": 3.89, "Cl133–Cl134": 1.99, "Si64–O83": 1.6}}, {"state": "the saddle", "is": "a saddle", "energy_eV": 2.51, "lengths_Å": {"Si64–Cl133": 3.07, "O83–Cl134": 1.96, "Cl133–Cl134": 2.22, "Si64–O83": 2.76}, "angles_deg": {"Cl134–Cl133–Si64": 43, "O83–Si64–Cl133": 91, "Cl133–Cl134–O83": 172, "Si64–O83–Cl134": 49}, "bonded_neighbours_Å": {"Si64": "F129 1.55, F131 1.55, F127 1.56, Cl134 2.10", "O83": "Si90 1.62, Cl134 1.96", "Cl133": "Cl134 2.22", "Cl134": "O83 1.96, Si64 2.10, Cl133 2.22"}, "bader_charges_e": {"Si64": 3.21, "O83": -1.23, "Cl133": -0.25, "Cl134": -0.07}, "gap_eV": {"r²SCAN+rVV10": 3.45, "HSE06-D3(BJ)": 4.6}, "dipole_e_Å": -0.16}, {"state": "the path's end", "is": "a minimum", "energy_eV": 1.09, "lengths_Å": {"Si64–Cl133": 2.0, "O83–Cl134": 1.69, "Cl133–Cl134": 3.42, "Si64–O83": 4.76}, "bonded_neighbours_Å": {"Si64": "F129 1.56, F131 1.56, F127 1.57, Cl133 2.00", "O83": "Si90 1.65, Cl134 1.69", "Cl133": "Si64 2.00", "Cl134": "O83 1.69"}, "bader_charges_e": {"Si64": 3.21, "O83": -1.05, "Cl133": -0.72, "Cl134": 0.23}, "gap_eV": {"r²SCAN+rVV10": 4.08, "HSE06-D3(BJ)": 5.57}, "dipole_e_Å": -0.14}, {"state": "the surface after the step", "is": "a minimum", "lengths_Å": {"O83–Cl134": 1.69}, "bonded_neighbours_Å": {"O83": "Si90 1.65, Cl134 1.69", "Cl134": "O83 1.69"}, "bader_charges_e": {"O83": -1.05, "Cl134": 0.24}, "gap_eV": {"r²SCAN+rVV10": 4.05, "HSE06-D3(BJ)": 5.54}, "band_edges_from_the_vacuum_eV": {"r²SCAN+rVV10": {"highest_filled": -7.72, "lowest_empty": -3.67}, "HSE06-D3(BJ)": {"highest_filled": -8.55, "lowest_empty": -3.01}}, "dipole_e_Å": -0.29}, {"state": "the leaving gas", "is": "a molecule of SiClF₃", "lengths_Å": {"Si64–Cl133": 2.0}, "bonded_neighbours_Å": {"Si64": "F129 1.57, F131 1.57, F127 1.57, Cl133 2.00", "Cl133": "Si64 2.00"}, "bader_charges_e": {"Si64": 3.22, "Cl133": -0.73}, "homo_lumo_gap_eV": {"r²SCAN+rVV10": 8.68, "HSE06-D3(BJ)": 9.22}}]}, "structures": {"about": "Positions in Å of the reacting groups and the atoms that hold them, with the vacuum along +z. The minima and saddles are r²SCAN+rVV10's. The slab is periodic in its plane, so two bonded atoms may be printed a cell apart.", "the path's start": "Si64 -2.36 3.44 16.09; O83 -2.85 3.70 14.58; Si90 -3.84 3.01 13.52; F127 -2.20 1.89 16.32; F129 -0.99 4.12 16.41; F131 -3.44 3.95 17.11; Cl133 -2.81 7.02 18.54; Cl134 -2.38 7.00 16.60", "the saddle": "Si64 -2.20 3.62 17.07; O83 -2.74 3.79 14.37; Si90 -3.85 3.05 13.47; F127 -2.21 2.19 16.46; F129 -0.76 4.19 17.19; F131 -2.91 3.52 18.45; Cl133 -3.58 6.31 17.59; Cl134 -3.26 4.97 15.85", "the path's end": "Si64 -1.59 1.07 17.74; O83 -2.78 3.94 14.14; Si90 -3.94 3.05 13.38; F127 -2.12 0.75 16.30; F129 -0.22 1.81 17.59; F131 -1.35 -0.29 18.48; Cl133 -2.90 2.18 18.76; Cl134 -2.90 3.94 15.83"}, "notes_on_the_results": {"doubts": ["Its highest filled level lies at its back."]}, "run_times": ["search for the lowest product with the learned potential PET-MAD and D3(BJ), 4 runs (128 to 134 atoms): 300 to 511 s each on 16 vCPUs (AMD EPYC, Intel Xeon).", "relaxations with the learned potential PET-MAD and D3(BJ), 2 runs (128 to 132 atoms): 49 to 524 s each on 8 vCPUs (AMD EPYC).", "search for the step's paths with the learned potential PET-MAD and D3(BJ) (134 atoms): 3,607 s on 16 vCPUs (Intel Xeon).", "starts for a second search with the learned potential PET-MAD and D3(BJ) (134 atoms): 616 s on 8 vCPUs (AMD EPYC).", "searches for saddles and their ends with a learned potential, and not DFT (134 atoms): 129 s on one shared H100.", "single points on a second search's paths with the learned potential PET-MAD and D3(BJ) (134 atoms): 168 s on 4 vCPUs (Intel Xeon).", "first guesses at the step's saddles with the learned potential PET-MAD and D3(BJ) (134 atoms): 363 s on 16 vCPUs (Intel Xeon).", "relaxations with a learned potential, and not DFT (129 atoms): 36 s on one shared H100.", "checks of the proposed structures with the learned potential PET-MAD and D3(BJ) (134 atoms): 65 s on 8 vCPUs (AMD EPYC).", "single points of a molecule or a capped cluster in HSE06-D3(BJ), ωB97M-V, r²SCAN+rVV10, in a triple-zeta basis, in PySCF, 7 runs (2 to 11 atoms): 11 to 88 s each on 8 vCPUs (AMD EPYC, Intel Xeon).", "CCSD(T) of a molecule or a capped cluster in a triple-zeta basis, with MP2 in a quadruple-zeta one, in PySCF, 4 runs (2 to 9 atoms): 8 to 82 s each on 8 vCPUs (AMD EPYC, Intel Xeon).", "CCSD(T) of a molecule or a capped cluster in a triple-zeta basis, with MP2 in a quadruple-zeta one, in PySCF, 3 runs (11 atoms): 213 to 299 s each on 16 vCPUs (AMD EPYC, Intel Xeon)."]}